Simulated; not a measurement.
{"formula": "MgAu6Ge", "space_group": "I4/mmm", "property": "orbital make-up of the electronic states", "method": {"name": "r²SCAN, with Löwdin's projections of the states", "program": "our DFT code", "known_error": "In our tests on 61 crystals, our DFT code and VASP agreed within 0.05 eV on a centre and 1 point on a share nine times in ten, but another choice of orbitals often changes a share by 10 to 60% of itself, and typically moves a centre by 0.1 eV, or by 0.3 for an early metal's d and 0.7 for a metal's p."}, "notes": ["Our DFT code projects the states on free atoms' orbitals, made orthogonal by Löwdin's method, and our own script averages over energy, so counts and shares are approximate.", "A shell's centre is the mean energy of the middle 80% of its filled states, over all its element's atoms, and its marks are the means around their 10% and 90% points. Its count includes its share of the bonds, so a formally empty shell has one too.", "Energies are from the Fermi level, and states are counted down to −12 eV, or −17 for Ge 4s and Ge 4p. A shell may have gaps between its marks, so its centre is a mean and needn't be a level. Weight in a distant band can pull a mark far out, and the centre too.", "Densities of states are of both spins, and are converged to about 5%, except beside narrow peaks and in dips. Those at the Fermi level are averaged over about 0.1 eV, so beside a steep edge they take in its tail.", "These states are calculated without spin–orbit coupling, which would split Au 5d."], "caution": "Some of these results are doubtful; see the notes after them.", "structure": {"cell": {"a": 4.983, "c": 11.474}, "sites": [["Mg", "2a", 0, 0, 0], ["Au", "4e", 0, 0, 0.2464], ["Au", "8g", 0, 0.5, 0.123], ["Ge", "2b", 0, 0, 0.5]], "relaxed_in": "r²SCAN", "starting_structure": "a calculated one from the Alexandria database"}, "values": {"filled_shells": {"Au 5d": {"electrons_per_atom": 9.7, "centre_eV": -4.45, "lower_mark_eV": -6.2, "upper_mark_eV": -2.7}, "Ge 4s": {"electrons_per_atom": 1.9, "centre_eV": -7.84, "lower_mark_eV": -10.4, "upper_mark_eV": -1.1}, "Ge 4p": {"electrons_per_atom": 2.9, "centre_eV": -4.1, "lower_mark_eV": -7.1, "upper_mark_eV": -0.7}}, "states_at_the_fermi_level_per_eV_per_atom": 0.31, "mean_states_per_eV_per_atom_in_ranges_from_the_fermi_level": {"−1.5 to 0 eV": 0.33, "−0.3 to 0 eV": 0.31, "0 to 0.3 eV": 0.28, "0 to 1.5 eV": 0.24}, "shares_at_the_fermi_level_percent": {"Au 5d": 20, "Ge 4p": 19, "Ge 4s": 2, "the rest": 59}, "states_at_the_fermi_level_per_eV_per_atom_of_its_element": {"Au 5d": 0.083, "Ge 4s": 0.056, "Ge 4p": 0.47}}, "ground_state": {"method": "r²SCAN", "program": "our DFT code", "energy_above_hull_meV_per_atom": 92, "magnetic_order": "none"}, "notes_on_the_results": {"notes": ["Within 1.5 eV of the Fermi level the density of states, per eV and atom and averaged over about 0.1 eV, is highest (0.40) at −0.65 eV. Within 1.5 eV of the Fermi level it is lowest (0.17) at +1.15 eV.", "The rest of the states lies in shells that aren't named, such as most elements' outer s, or in no orbital, as between the atoms. At the Fermi level it is so large that the named shells are a poor description. Most metals' empty p shells aren't projected on, so their neighbours' counts and shares take in part of that weight.", "The remaining notes are on the crystal's structure and ground state.", "The crystal's relaxation began in space group Fmmm with 8 atoms in the primitive cell, and ended within 0.03 Å of the higher symmetry of space group I4/mmm."]}, "run_times": {"this_property": ["Our DFT code, r²SCAN single point with density of states (8 atoms, 8×8×8 k-mesh, 15×15×15 k-mesh for the density of states): 32 s on 16 vCPUs (AMD EPYC)."]}}